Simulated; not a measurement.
{"formula": "LiC3O3N3H3Cl", "space_group": "R3m", "property": "refractive index and optical absorption", "method": {"name": "r²SCAN+rVV10 by independent particles, moved to HSE06's gap, without excitons, local fields, phonons or spin–orbit coupling", "program": "dft", "known_error": "In our tests on 54 crystals with direct gaps over 1.2 eV, it missed the refractive index measured below the gap by 3% on average, while Abbe numbers were about a quarter too high, and absorption near the edge was often only half the measured."}, "notes": ["Local fields would lower the index and the absorption most for light polarised perpendicular to its layers. In our tests on four layered semiconductors, that index less the one within the layers was 0.2 to 0.6 too high, so a large birefringence may be half the real one, and a small one many times too small or of the wrong sign.", "The onsets share the error of HSE06's gap. In our tests on 19 crystals other than halides to which it gave over 6 eV, HSE06 missed the measured gap, mostly an edge of absorption, by 0.65 eV on average, and was usually too narrow.", "Coordinates of k are in the reciprocal axes of the conventional cell.", "The remaining notes are on the crystal's structure and ground state.", "The gap in r²SCAN+rVV10 is typically 20 to 30% too narrow, by our tests."], "values": {"refractive_index_at_long_wavelengths": 1.65, "electronic_permittivity": 2.72, "refractive_index_at_589_nm": 1.67, "refractive_index_at_589_nm_by_polarisation": {"across c": 1.77, "along c": 1.46}, "birefringence_at_long_wavelengths": 0.293, "birefringence_at_589_nm": 0.313, "abbe_number": 42, "onset_of_direct_absorption_at_1_per_μm_eV": 6.44, "onset_above_band_gap_eV": 0.01, "onset_of_direct_absorption_at_10_per_μm_eV": 6.6, "direct_absorption_at_589_nm_per_μm": 0, "efficiency_of_an_ideal_solar_cell_0.5_μm_thick_by_direct_absorption_percent": 0.0}, "structure": {"cell": {"a": 7.701, "c": 9.199}, "sites": [["Li", "3a", 0, 0, 0], ["C", "9b", 0.105, 0.895, 0.6066], ["O", "9b", 0.1966, 0.8034, 0.606], ["N", "9b", 0.2333, 0.7667, 0.2733], ["H", "9b", 0.1559, 0.8441, 0.2709], ["Cl", "3a", 0, 0, 0.2577]], "relaxed_in": "r²SCAN+rVV10", "starting_structure": "a measured one from the Crystallography Open Database"}, "ground_state": {"method": "r²SCAN+rVV10", "program": "dft", "energy_above_hull_meV_per_atom": 0, "magnetic_order": "none"}, "notes_on_the_results": {"notes": ["Every transition is moved up by 1.02 eV, which makes the least direct gap 6.44 eV, as in HSE06. That is also its band gap, to within 0.02 eV.", "The transition across r²SCAN+rVV10's least direct gap, at a point near k = (0.43, 0.13, 0.5), is weak: its Kane energy 2|p|²/m is 0.27 eV, as a mean over polarisations (0.39 across c and 0.02 along c). The first transition at that point whose mean Kane energy is 1 eV or more lies 1.02 eV higher.", "The polarisations' onsets lie close together: their spread, from where one reaches 1 per μm to where all do, is 0.07 eV.", "Up to 13 eV, the mean ε₂, smoothed, has peaks of 3.4 at 6.8 eV, 6.0 at 7.3 eV, 1.8 at 10.0 eV and 2.8 at 11.8 eV."]}, "run_times": {"this_property": ["HSE06 single point with band energies (14 atoms, 32 k-points, bands at 3 k-points): 14 s on 16 vCPUs (AMD EPYC).", "r²SCAN+rVV10 single point with independent-particle optics, 2 runs (14 atoms, 108 k-points): 14 s (1 k-point for the optics, 25 empty bands) and 5.5 min (37 empty bands) on 4 vCPUs (AMD EPYC).", "Together these used 26 vCPU-minutes."]}}